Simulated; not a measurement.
{"formula": "Cr2RhTe4", "space_group": "Fdd2", "property": "band gap", "method": {"name": "HSE06, without phonons or spin–orbit coupling", "program": "dft", "known_error": "In our tests HSE06 left no gap in two magnets that are measured to have one of about 1 eV or more."}, "notes": ["The calculation keeps the crystal's symmetry, so it could miss a gap that needs orbitals or charges to order, or atoms to pair.", "Spin–orbit coupling, which is left out, can open a gap in a partly filled 4d or 5d shell.", "The remaining notes are on the crystal's structure and ground state.", "r²SCAN can give a metal moments that are too large, or that the real one lacks, and can choose the wrong order."], "values": {"band_gap_eV": 0.0}, "structure": {"cell": {"a": 11.908, "b": 13.962, "c": 8.101}, "sites": [["Cr", "16b", 0.011, 0.243, 0], ["Rh", "8a", 0, 0, 0.2318], ["Te", "16b", 0.1198, 0.0869, 0.4951], ["Te", "16b", 0.1206, 0.3294, 0.2566]], "relaxed_in": "r²SCAN", "starting_structure": "a calculated one from the Alexandria database"}, "ground_state": {"method": "r²SCAN", "program": "dft", "energy_above_hull_meV_per_atom": 57, "band_gap_eV": 0.0, "band_gap_with_spin_orbit_eV": 0.0, "magnetic_order": "ferromagnetic"}, "notes_on_the_results": {"notes": ["It isn't counted as a half-metal in HSE06: the minority spin has a gap of 0.13 eV, but the Fermi level lies at or beyond its lower edge."]}, "run_times": {"this_property": ["HSE06 single point with band energies (14 atoms, 45 k-points, bands at 12 k-points, spin-polarised): 8.2 min on 16 vCPUs (Intel Xeon).", "HSE06 single point with band energies (14 atoms, 45 k-points, bands at 12 k-points, spin-polarised): 2.4 min on 32 vCPUs (Intel Xeon).", "PBEsol+U single point, 6 runs (14 atoms, 2×2×2 k-mesh, spin-polarised): 11 to 23 s each on 4 vCPUs, summing to 1.8 min.", "PBEsol+U search for the lowest filling of the orbitals (14 atoms, 2×2×2 k-mesh, spin-polarised, light settings): 38 s on 4 vCPUs (AMD EPYC).", "Together these used 3.6 vCPU-hours."]}}